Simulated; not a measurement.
{"formula": "C4N5S3Cl3", "space_group": "P2_1/m", "property": "band gap", "method": {"name": "HSE06, without phonons or spin–orbit coupling, but for the values that name the coupling", "program": "dft", "known_error": ""}, "notes": ["HSE06's band edges were sought on its k-mesh, at points where the ground state's bands lie at or near their edges, and where its own levels pointed to a narrower gap. So a place that symmetry doesn't fix is usually taken from those bands, and is only rough.", "Coordinates of k are in the reciprocal axes of the conventional cell."], "values": {"band_gap_eV": 2.28, "gap_type": "indirect", "valence_top_at": "Γ", "conduction_bottom_at": "zone-boundary point k = (0, 0, 0.5)", "least_direct_gap_eV": 2.41, "least_direct_gap_at": "near k = (0.15, 0, −0.53)", "band_gap_with_spin_orbit_eV": 2.28}, "structure": {"cell": {"a": 8.609, "b": 6.673, "c": 9.322, "beta": 111.35}, "sites": [["C", "2e", 0.0505, 0.25, 0.3736], ["C", "2e", 0.1313, 0.25, 0.6778], ["C", "2e", 0.254, 0.25, 0.6061], ["C", "2e", 0.927, 0.25, 0.4465], ["N", "2e", 0.1972, 0.25, 0.8312], ["N", "2e", 0.211, 0.25, 0.4518], ["N", "2e", 0.4109, 0.25, 0.7066], ["N", "2e", 0.9656, 0.25, 0.5954], ["N", "2e", 0.9854, 0.25, 0.2156], ["S", "2e", 0.0771, 0.25, 0.1031], ["S", "2e", 0.3975, 0.25, 0.8753], ["S", "2e", 0.7201, 0.25, 0.3167], ["Cl", "2e", 0.5961, 0.25, 0.4611], ["Cl", "4f", 0.2517, 0.0134, 0.1619]], "relaxed_in": "r²SCAN+rVV10", "starting_structure": "a measured one from the Crystallography Open Database"}, "ground_state": {"method": "r²SCAN+rVV10", "program": "dft", "energy_above_hull_meV_per_atom": 252, "band_gap_eV": 1.65, "magnetic_order": "none"}, "notes_on_the_results": {"notes": ["Spin–orbit coupling doesn't change the gap in r²SCAN on this structure, and so is taken not to change HSE06's."]}, "run_times": {"this_property": ["HSE06 single point with band energies (30 atoms, 24 k-points, bands at 6 k-points): 24 s on 32 vCPUs (Intel Xeon).", "r²SCAN single point (30 atoms, 24 k-points): 19 s on 4 vCPUs (Intel Xeon).", "r²SCAN single point (30 atoms, 72 k-points): 18 s on 16 vCPUs (Intel Xeon).", "r²SCAN single point with band energies, 3 runs (30 atoms, 24 k-points): from 12 s (bands at 62 k-points) to 19 s (bands at 10 k-points) on 16 vCPUs (Intel Xeon), summing to 45 s.", "r²SCAN+SOC single point with band energies (30 atoms, 24 k-points, with a search for the band edges over many further k-points): 29 s on 16 vCPUs (Intel Xeon).", "Together these used 39 vCPU-minutes.", "Of these, the runs added for a study of the band edges with spin–orbit coupling (methods run: r²SCAN, r²SCAN+SOC) used 26 vCPU-minutes.", "A calculation may also rest on runs that weren't added for it."]}}